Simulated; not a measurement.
{"material": "amorphous SiO₂/largely crystalline HfO₂ with an oxide layer of 50% Lu and 50% V", "family": "dipole layers between amorphous silica and largely crystalline hafnia", "design": {"dopant": "V", "codopant": "Lu", "share": 50}, "added_cations_1e14_per_cm2": {"Lu": 3.63, "V": 3.63}, "method": "Learned potentials made this structure. NEP89 quenched the two films, and PET-MAD relaxed them, and then, with every mass set to 25 u, melted the middle of the stack at 5000 K, held it at 3200 K for 4.5 ps, cooled it to 1400 K in 9 ps and then to 100 K, and relaxed it. r²SCAN at 500 eV (PAW, Γ point, dipole correction) then relaxed it for up to 12 steps, towards 0.12 eV/Å. Atoms tagged 0 stayed where the potentials put them, and those tagged 2 moved as one body. The undoped stacks' and crystalline oxides' values were calculated beforehand in the DFT code, with the same PAW files. A threshold shift is the vacuum step of a blank, which is the same stack with a layer of HfO₂, less this stack's.", "check_against_measurements": "This method missed its check: for six elements, differences between mean shifts were 0.32 V off, where 0.25 was allowed and predicting no change gives 0.44. That supports a large change's direction, and not its size. The other quantities are unchecked. No measured shift was compared for Lu. No measured shift was compared for V.", "limits": "There is no silicon channel, gate metal or fixed charge, and the layer was put at the interface by hand. The potentials have no explicit long-range electrostatics. PET-MAD's energies favour large dipoles more than r²SCAN's do, so it probably exaggerates differences between layers. The slab's free faces can set its gap. The melt's height is fixed by an assumed volume for each oxide, which the added thickness mostly repeats.", "note": "This is one small glass. Its step scatters from glass to glass by 0.6 to 1.2 V, depending on the layer, so only the mean of many is a prediction. A state's shares are as the DFT code divides it among the atoms, and another division would give other shares.", "zero_of_the_shifts": "The blank only adds HfO₂ to HfO₂, which should shift nothing, yet its vacuum step lies 0.26 ± 0.05 V from that of the stack with no layer, for an unknown cause. So the zero of these shifts is unsure by about that much, and those from the blank were mostly more negative than the measured ones. This layer's mean shift is negative from the blank and positive from the stack with no layer, so the calculation doesn't show which way it moves a threshold.", "threshold_shift_of_all_cells_V": {"mean": -0.132, "standard_error": 0.076, "cells": 128, "mean_from_the_stack_with_no_layer": 0.132}, "r2SCAN": {"vacuum_step_hafnia_less_silica_eV": -2.292, "slab_gap_eV": 1.697, "highest_filled_state_shares": {"O": 0.93, "Si": 0.03, "Hf": 0.0, "V": 0.0, "Lu": 0.04}, "lowest_empty_state_shares": {"O": 0.26, "Si": 0.0, "Hf": 0.03, "V": 0.71, "Lu": 0.0}, "threshold_shift_V": 0.468, "largest_force_left_eV_per_angstrom": 0.484, "dopants": {"Lu": {"effective_coordination_number": 4.98, "oxygen_bond_angstrom": 2.178, "share_of_its_oxygens_on_Si": 0.22, "share_of_its_oxygens_on_Hf": 0.44}, "V": {"effective_coordination_number": 3.8, "oxygen_bond_angstrom": 1.71, "share_of_its_oxygens_on_Si": 0.07, "share_of_its_oxygens_on_Hf": 0.47}}, "Si_O_Si_bridges": 45, "oxygens_on_one_Si": 6, "O_O_bonds": 0}, "structure_from_the_learned_potentials": {"cell_angstrom": [10.5, 10.5, 30.0], "elements": "O Si O O O O O O Si Si O O O Si O O O Si O O Si O O O Si Si O Si Si Si Si O O O O O O Si Si O Si O Si O O O O O Si Si O O O Si O O O Si O O Si O Si O O Si Si O O O O O Hf O O O Hf O O O O O O O O O Hf O Hf O O O O O O O Hf O O O O O Hf O Hf O O O Hf O Hf Hf Hf O O O Hf O Hf Hf O O O Hf Hf O Hf O Hf O O Hf O O O Hf O Hf Hf Hf O Hf O O O O V Lu Lu O O V O O O V O O Lu O O V Lu O O O O O", "tags": "110000110001111101010001101100011000100010010101110001001001010101101000212111222211222212122122111221111212222212121111211221222122111112122111111111111111111111111111", "positions_angstrom": [[3.048, 4.057, 11.293], [0.807, 1.056, 9.552], [7.84, 9.416, 5.946], [8.157, 5.403, 7.735], [1.144, 0.239, 6.192], [3.814, 4.537, 5.933], [4.419, 0.345, 10.072], [6.865, 1.044, 10.114], [5.002, 1.686, 6.468], [2.759, 5.348, 6.896], [5.724, 2.92, 5.722], [2.692, 1.641, 11.822], [3.713, 9.682, 12.467], [2.846, 8.417, 13.023], [8.02, 8.326, 14.632], [4.928, 4.992, 12.941], [7.448, 3.324, 9.243], [9.438, 4.119, 11.742], [1.737, 1.59, 8.314], [1.772, 8.076, 11.846], [8.158, 5.497, 6.107], [0.932, 2.723, 5.994], [3.029, 6.828, 6.314], [9.362, 4.779, 10.207], [0.414, 8.87, 14.362], [9.995, 9.21, 8.998], [9.951, 8.565, 10.479], [1.791, 3.004, 11.495], [6.322, 9.556, 6.512], [4.019, 7.942, 6.93], [8.679, 4.283, 8.785], [5.037, 5.589, 10.353], [0.519, 3.777, 12.252], [1.177, 5.092, 6.794], [6.14, 9.698, 8.13], [0.122, 8.522, 5.95], [10.385, 9.468, 12.926], [4.744, 5.787, 8.792], [5.435, 4.437, 6.177], [9.903, 0.354, 9.048], [4.646, 4.424, 11.452], [5.652, 0.36, 5.851], [0.051, 3.935, 6.572], [2.236, 3.114, 17.074], [9.838, 3.474, 7.967], [5.698, 3.228, 11.148], [8.956, 8.503, 7.986], [1.259, 10.396, 10.66], [0.59, 9.147, 11.485], [7.111, 2.583, 10.633], [4.578, 7.365, 8.366], [5.369, 8.294, 6.098], [9.338, 4.465, 5.618], [4.696, 6.043, 14.175], [8.583, 6.984, 5.707], [2.973, 9.179, 6.839], [0.785, 2.448, 10.334], [1.333, 9.26, 6.796], [5.412, 1.902, 8.013], [5.083, 1.188, 12.688], [9.041, 8.372, 6.364], [3.572, 7.106, 13.604], [1.845, 1.586, 6.695], [2.409, 2.094, 14.491], [5.596, 4.886, 7.739], [4.005, 0.642, 11.642], [5.712, 0.588, 9.056], [3.397, 1.702, 6.285], [10.309, 9.547, 15.66], [3.217, 5.222, 8.478], [0.969, 8.95, 8.353], [6.674, 5.241, 5.478], [6.463, 7.85, 24.096], [5.514, 9.7, 15.513], [10.42, 6.112, 24.469], [9.394, 3.832, 18.634], [9.571, 0.212, 17.126], [9.212, 2.569, 20.894], [2.362, 9.608, 24.516], [5.166, 9.599, 24.465], [2.68, 4.352, 22.692], [10.461, 4.363, 22.506], [4.222, 9.602, 20.813], [3.935, 2.902, 20.776], [2.362, 6.102, 24.51], [7.936, 0.853, 22.705], [6.462, 0.851, 24.092], [7.608, 9.604, 24.522], [10.298, 7.926, 20.43], [10.467, 0.854, 22.509], [5.285, 2.165, 15.702], [10.412, 2.615, 24.46], [2.686, 0.853, 22.701], [6.839, 7.176, 16.984], [5.217, 7.844, 22.507], [7.939, 7.857, 22.711], [2.852, 2.874, 18.961], [10.471, 1.774, 16.224], [6.034, 6.917, 14.43], [5.209, 4.349, 22.5], [2.356, 2.607, 24.511], [6.557, 0.685, 19.221], [5.019, 1.118, 20.324], [9.239, 9.566, 20.924], [10.462, 4.168, 20.293], [10.469, 7.869, 22.516], [7.248, 4.366, 15.73], [7.933, 4.359, 22.699], [3.8, 6.102, 22.983], [7.603, 2.604, 24.511], [9.051, 6.107, 22.995], [1.212, 4.356, 24.089], [2.68, 6.2, 18.483], [5.215, 0.846, 22.504], [3.821, 7.933, 18.737], [5.165, 6.095, 24.461], [5.056, 7.792, 20.4], [7.722, 9.699, 16.812], [2.399, 9.484, 19.171], [5.498, 3.899, 16.704], [5.161, 2.602, 24.458], [1.754, 6.307, 16.749], [8.956, 7.658, 18.828], [1.218, 7.857, 24.099], [1.213, 0.856, 24.094], [2.728, 0.507, 16.452], [3.802, 9.603, 22.988], [7.608, 6.1, 24.52], [9.046, 2.608, 22.986], [4.056, 6.081, 20.793], [10.418, 9.615, 24.48], [3.796, 2.603, 22.981], [3.198, 0.808, 19.291], [6.439, 2.74, 20.706], [6.539, 6.282, 19.925], [7.837, 2.432, 19.253], [6.694, 4.072, 18.494], [6.458, 4.352, 24.088], [0.029, 0.686, 20.394], [9.055, 9.608, 23.0], [2.687, 7.855, 22.704], [5.437, 4.414, 20.153], [1.334, 9.595, 20.806], [9.657, 6.036, 20.846], [0.676, 10.188, 18.387], [0.45, 4.412, 15.193], [7.336, 7.304, 18.654], [6.066, 0.753, 17.134], [7.958, 5.999, 14.482], [8.396, 2.801, 11.617], [7.904, 1.888, 17.103], [0.442, 5.986, 15.654], [9.398, 5.957, 16.364], [9.148, 0.882, 18.996], [6.52, 8.648, 19.204], [6.86, 8.583, 15.745], [4.798, 2.308, 18.252], [1.707, 4.73, 19.438], [4.196, 0.774, 14.505], [4.425, 5.196, 15.544], [1.144, 2.361, 20.035], [1.806, 1.829, 16.008], [9.148, 3.646, 16.516], [1.366, 7.528, 19.271], [2.047, 9.082, 14.299], [4.156, 4.73, 18.472], [0.211, 7.214, 14.377], [8.801, 5.091, 12.855]]}, "structure_after_r2SCAN": {"cell_angstrom": [10.5, 10.5, 30.0], "elements": "O Si O O O O O O Si Si O O O Si O O O Si O O Si O O O Si Si O Si Si Si Si O O O O O O Si Si O Si O Si O O O O O Si Si O O O Si O O O Si O O Si O Si O O Si Si O O O O O Hf O O O Hf O O O O O O O O O Hf O Hf O O O O O O O Hf O O O O O Hf O Hf O O O Hf O Hf Hf Hf O O O Hf O Hf Hf O O O Hf Hf O Hf O Hf O O Hf O O O Hf O Hf Hf Hf O Hf O O O O V Lu Lu O O V O O O V O O Lu O O V Lu O O O O O", "tags": "110000110001111101010001101100011000100010010101110001001001010101101000212111222211222212122122111221111212222212121111211221222122111112122111111111111111111111111111", "positions_angstrom": [[3.062, 3.918, 11.232], [0.836, 1.024, 9.53], [7.84, 9.416, 5.946], [8.157, 5.403, 7.735], [1.144, 0.239, 6.192], [3.814, 4.537, 5.933], [4.392, 0.397, 9.969], [6.889, 1.029, 10.09], [5.002, 1.686, 6.468], [2.759, 5.348, 6.896], [5.724, 2.92, 5.722], [2.779, 1.542, 12.064], [3.721, 9.455, 12.043], [2.844, 8.4, 12.853], [7.916, 8.887, 14.286], [4.844, 4.871, 12.915], [7.448, 3.324, 9.243], [9.456, 4.126, 11.734], [1.737, 1.59, 8.314], [1.625, 8.025, 11.841], [8.158, 5.497, 6.107], [0.932, 2.723, 5.994], [3.029, 6.828, 6.314], [9.382, 4.767, 10.199], [0.524, 9.214, 14.212], [9.995, 9.21, 8.998], [9.917, 8.614, 10.492], [1.82, 2.916, 11.603], [6.322, 9.556, 6.512], [4.019, 7.942, 6.93], [8.679, 4.283, 8.785], [5.035, 5.551, 10.348], [0.509, 3.71, 12.278], [1.177, 5.092, 6.794], [6.14, 9.698, 8.13], [0.122, 8.522, 5.95], [10.493, 9.823, 12.8], [4.744, 5.787, 8.792], [5.435, 4.437, 6.177], [9.903, 0.354, 9.048], [4.632, 4.361, 11.4], [5.652, 0.36, 5.851], [0.051, 3.935, 6.572], [2.287, 3.707, 16.85], [9.838, 3.474, 7.967], [5.694, 3.165, 11.146], [8.956, 8.503, 7.986], [1.386, 10.346, 10.552], [0.606, 9.206, 11.42], [7.122, 2.563, 10.623], [4.578, 7.365, 8.366], [5.369, 8.294, 6.098], [9.338, 4.465, 5.618], [4.78, 6.165, 13.918], [8.583, 6.984, 5.707], [2.973, 9.179, 6.839], [0.87, 2.334, 10.426], [1.333, 9.26, 6.796], [5.412, 1.902, 8.013], [5.196, 0.936, 12.547], [9.041, 8.372, 6.364], [3.528, 7.074, 13.401], [1.845, 1.586, 6.695], [2.585, 3.218, 14.138], [5.596, 4.886, 7.739], [4.036, 0.47, 11.556], [5.727, 0.596, 9.027], [3.397, 1.702, 6.285], [10.507, 9.963, 15.508], [3.217, 5.222, 8.478], [0.969, 8.95, 8.353], [6.674, 5.241, 5.478], [6.59, 8.48, 23.824], [5.601, 10.308, 15.388], [10.546, 6.742, 24.197], [9.536, 4.412, 18.4], [9.856, 0.775, 16.84], [9.353, 3.159, 20.634], [2.488, 10.238, 24.244], [5.293, 10.229, 24.193], [2.806, 4.982, 22.42], [10.587, 4.993, 22.234], [4.343, 10.221, 20.544], [4.058, 3.508, 20.518], [2.489, 6.732, 24.238], [8.062, 1.483, 22.433], [6.588, 1.481, 23.82], [7.734, 10.234, 24.25], [10.422, 8.538, 20.162], [10.593, 1.485, 22.237], [5.438, 2.766, 15.459], [10.538, 3.245, 24.188], [2.812, 1.483, 22.429], [6.94, 7.818, 16.686], [5.343, 8.475, 22.235], [8.065, 8.488, 22.439], [2.979, 3.476, 18.708], [10.499, 2.369, 15.816], [6.12, 7.033, 13.85], [5.336, 4.979, 22.227], [2.482, 3.237, 24.239], [6.713, 1.268, 19.001], [5.156, 1.733, 20.042], [9.363, 10.192, 20.64], [10.594, 4.781, 20.024], [10.595, 8.499, 22.244], [7.4, 5.005, 15.537], [8.059, 4.989, 22.427], [3.927, 6.732, 22.71], [7.73, 3.234, 24.239], [9.177, 6.738, 22.723], [1.339, 4.986, 23.817], [2.842, 6.792, 18.271], [5.342, 1.476, 22.232], [3.984, 8.534, 18.491], [5.292, 6.725, 24.189], [5.218, 8.417, 20.127], [7.947, 10.392, 16.524], [2.565, 10.065, 18.983], [5.713, 4.452, 16.533], [5.287, 3.233, 24.186], [1.89, 6.897, 16.548], [9.089, 8.332, 18.53], [1.344, 8.488, 23.827], [1.339, 1.486, 23.822], [2.605, 1.281, 15.767], [3.928, 10.233, 22.716], [7.734, 6.73, 24.248], [9.172, 3.238, 22.714], [4.197, 6.719, 20.527], [10.544, 10.246, 24.208], [3.923, 3.233, 22.709], [3.331, 1.406, 18.971], [6.559, 3.334, 20.477], [6.686, 6.934, 19.647], [7.962, 3.032, 19.016], [6.85, 4.722, 18.338], [6.584, 4.982, 23.815], [0.159, 1.314, 20.116], [9.181, 10.238, 22.728], [2.813, 8.485, 22.432], [5.569, 5.024, 19.933], [1.46, 10.237, 20.574], [9.768, 6.665, 20.575], [0.886, 10.793, 18.113], [0.559, 4.907, 15.078], [7.475, 7.944, 18.372], [6.205, 1.366, 16.892], [8.079, 6.525, 14.157], [8.388, 2.824, 11.631], [7.91, 2.614, 16.912], [0.523, 6.494, 15.556], [9.561, 6.468, 16.368], [9.329, 1.519, 18.663], [6.65, 9.289, 18.903], [7.004, 9.292, 15.574], [4.964, 2.887, 18.035], [1.838, 5.342, 19.204], [4.2, 1.636, 14.195], [4.553, 5.629, 15.444], [1.285, 2.978, 19.791], [1.804, 2.728, 15.53], [9.233, 4.21, 16.282], [1.533, 8.126, 19.078], [2.156, 9.185, 14.133], [4.282, 5.287, 18.272], [0.061, 7.614, 14.241], [8.888, 5.175, 12.815]]}, "run_times": ["melt and quench of 2 cells with the learned potential PET-MAD, 64 runs (168 atoms): 2,407 to 5,410 s each on 4 vCPUs (AMD EPYC, Intel Xeon).", "r²SCAN relaxation, 128 runs (168 atoms): 108 to 1,601 s each on 16 vCPUs (AMD EPYC, Intel Xeon).", "HSE06 single point, 4 runs (168 atoms): 664 to 1,218 s each on 16 vCPUs (AMD EPYC, Intel Xeon)."]}